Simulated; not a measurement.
{"formula": "MgZn4S5", "space_group": "P3m1", "property": "point defect", "of": {"defect": "Li on Mg's site", "site": ["Mg", "1a", 0, 0, 0]}, "method": {"name": "HSE06 supercell at one k-point, with the atoms held where r²SCAN left them after a search in PBEsol, and corrected for its size", "program": "VASP 6.6.1, with our DFT code for the band gap and the permittivities, and pydefect 0.10.1 for the correction", "known_error": "Only two deep acceptors' levels were checked, which were 0.06 and 0.13 eV deeper than measured; it binds localised holes less deeply than our study in r²SCAN, by up to 2 eV in the widest gaps."}, "notes": ["Only the nearest neighbours are listed, so longer bonds may be left out.", "The remaining notes are on the crystal's structure and ground state.", "The gap in r²SCAN is typically 20 to 30% too narrow, by our tests."], "caution": "Some of these results are doubtful; see the notes after them.", "structure": {"cell": {"a": 3.844, "c": 31.549}, "sites": [["Mg", "1a", 0, 0, 0], ["Mg", "1a", 0, 0, 0.2048], ["Zn", "1a", 0, 0, 0.4055], ["Zn", "1a", 0, 0, 0.6023], ["Zn", "1a", 0, 0, 0.7991], ["Zn", "1b", "1/3", "2/3", 0.1022], ["Zn", "1b", "1/3", "2/3", 0.3071], ["Zn", "1b", "1/3", "2/3", 0.5039], ["Zn", "1b", "1/3", "2/3", 0.7007], ["Zn", "1b", "1/3", "2/3", 0.8974], ["S", "1a", 0, 0, 0.1269], ["S", "1a", 0, 0, 0.3313], ["S", "1a", 0, 0, 0.5281], ["S", "1a", 0, 0, 0.725], ["S", "1a", 0, 0, 0.9221], ["S", "1b", "1/3", "2/3", 0.0283], ["S", "1b", "1/3", "2/3", 0.2331], ["S", "1b", "1/3", "2/3", 0.4297], ["S", "1b", "1/3", "2/3", 0.6266], ["S", "1b", "1/3", "2/3", 0.8233]], "relaxed_in": "r²SCAN", "starting_structure": "a calculated one from the Alexandria database"}, "values": {"host_band_gap_eV": 3.45, "stable_charges": [0, -1], "further_charges_may_be_stable": true, "transition_levels": [{"charges": "0/-1", "above_valence_band_eV": null, "below_conduction_band_eV": null}]}, "ground_state": {"method": "r²SCAN", "program": "our DFT code", "energy_above_hull_meV_per_atom": 18, "magnetic_order": "none"}, "notes_on_the_results": {"notes": ["Charges from +1 to −1 were calculated, in a supercell of 180 atoms whose images lie 11.5 Å apart. There, at one mean-value k-point, away from Γ, VASP relaxed ten defect structures with PBEsol, and then, with r²SCAN, the best at each charge that the defect held. A relaxation stops, often at its first step in the second functional, once it is predicted to gain under 4 meV more in the first or 8 meV in the second, and that gain is counted. One that runs out of steps may have up to 50 meV left. The size correction (after Kumagai and Oba) uses a static permittivity of 8.0 to 8.2 by axis. Of two sites it is on the one that is lowest at a charge of −1, by 0.04 eV in PBEsol. Its other charges were started only there, and on another site its levels may differ.", "VASP then ran HSE06 on two of the defect's structures and on the perfect cell, with the atoms held. Those are the states that were stable in r²SCAN or might become so, and the hybrid hasn't tested any other charge. The valence-band top is the perfect cell's highest level, moved by r²SCAN's step from its k-point to the true top, and the gap of 3.5 eV is HSE06's by our DFT code.", "As the Fermi level rises through the gap, the defect's charge goes from 0 to −1. (0/−1) isn't settled: at a charge of 0, the study in r²SCAN, with self-interaction taken out, traps its hole, and the hybrid binds it less than that study does, and by under 0.6 eV if at all, on a structure from that study. It isn't known whether the defect can turn positive.", "Counting from the valence-band top, the study from r²SCAN's energies, in the same gap, has (0/−1) at 0.48 eV. That study's energy at a charge of 0 isn't plain r²SCAN's, whose self-interaction tends to spread a carrier. The trapped hole's energy is taken from its orbital, as calculated in the same structure without that carrier.", "At a charge of −1, it has 4 S at 2.33 to 2.42 Å, where Mg had 4 S at 2.39 to 2.46 Å.", "With self-interaction taken out, the study in r²SCAN traps a hole 0.48 eV from the valence-band top, at a charge of 0. Methods can differ by half an eV or more on such a carrier, even on one structure.", "These further numbers aren't settled. A state at a charge of 0 isn't counted, since a carrier is bound less than in r²SCAN with its self-interaction taken out. If it is counted, then by HSE06's own states, at 0 and −1, (0/−1) lies 0.02 eV above the valence-band top.", "No starting structure put a second hole into the first one's distortion, so a state with two may lie lower than any here, which would deepen its level or add one.", "HSE06 often makes so wide a gap too narrow, by a few tenths of an eV or, in the widest, by over 2 eV, so levels may lie further from one edge or both than is given, and one just inside the true gap may be missed."]}, "run_times": {"this_property": ["Our DFT code, r²SCAN single point (20 atoms, 36 k-points): 17 s on 4 vCPUs (AMD EPYC).", "Our DFT code, HSE06 single point (20 atoms, 36 k-points): 94 s on 16 vCPUs (AMD EPYC).", "Our DFT code, r²SCAN single point with band energies (20 atoms, 64 k-points, bands at 4 k-points): 37 s on 4 vCPUs (AMD EPYC).", "Our DFT code, r²SCAN DFPT Γ-point phonons, permittivity and Born charges with their ground state (20 atoms, 49 k-points, further k-points of its own for the field's response): 2.1 min on 16 vCPUs (AMD EPYC).", "pydefect, finite-size charge corrections, 16 runs: 3 to 12 s each on 4 vCPUs (AMD EPYC), summing to 76 s.", "Its runs, timed or not, include those on the perfect crystal, and the semilocal search for the defect's structures."]}}